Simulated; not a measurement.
{"formula": "Ag2TiTeO6", "space_group": "R3", "property": "infrared spectrum", "method": {"name": "r²SCAN, from the harmonic vibrations at Γ and the Born charges", "program": "dft", "known_error": "In our tests of r²SCAN on 200 measured infrared and Raman lines of 41 crystals, half of the frequencies were within 1.6% and nine in ten within 7%, soft ones worst, but no intensity was compared with a measurement."}, "notes": ["By symmetry, the optical modes are 9A + 9E, seen in both Raman and infrared spectra.", "Only a few kinds of bond are examined in naming a mode's motion, so it may also stretch others.", "The lines are at their harmonic, transverse frequencies. Stability away from Γ wasn't calculated. Intensities are areas, averaged over directions and for a mole of the formula as it's written. A relative one has the largest as 100. Brackets give the direction of the field that is absorbed. Only the main shares of the kinetic energy are given.", "The values leave out spin–orbit coupling.", "The remaining notes are on the crystal's structure and ground state.", "r²SCAN puts Cu's and Ag's filled d levels too high, so such a compound's gap is typically 0.8 to 1.5 eV too narrow, and can close."], "caution": "Some of these results are doubtful; see the notes after them.", "structure": {"cell": {"a": 5.242, "c": 16.59}, "sites": [["Ag", "3a", 0, 0, 0], ["Ag", "3a", 0, 0, 0.2819], ["Ti", "3a", 0, 0, 0.4804], ["Te", "3a", 0, 0, 0.7997], ["O", "9b", 0.0032, 0.3928, 0.0721], ["O", "9b", 0.0588, 0.7121, 0.5368]], "relaxed_in": "r²SCAN", "starting_structure": "a calculated one, made by putting other elements into a structure from the Materials Project or the Crystallography Open Database and relaxing it with the learned potential PET-OMat"}, "values": {"infrared_active_lines": 18, "strongest_line_cm-1": 483, "its_intensity_km_per_mol": 2222, "total_intensity_km_per_mol": 8244, "highest_polar_longitudinal_frequency_cm-1": 688, "lines": [{"frequency_cm-1": 77, "symmetry": "E (⊥ c)", "relative_intensity": 0, "raman_active": true, "kinetic_energy": "Ag 97%"}, {"frequency_cm-1": 85, "symmetry": "A (∥ c)", "relative_intensity": 0, "raman_active": true, "kinetic_energy": "Ag 97%"}, {"frequency_cm-1": 90, "symmetry": "E (⊥ c)", "relative_intensity": 4, "raman_active": true, "kinetic_energy": "Ag 58%, Te 20%"}, {"frequency_cm-1": 115, "symmetry": "A (∥ c)", "relative_intensity": 7, "raman_active": true, "kinetic_energy": "Ag 48%, Te 30%, O 22%"}, {"frequency_cm-1": 160, "symmetry": "A (∥ c)", "relative_intensity": 0, "raman_active": true, "kinetic_energy": "Ti 65%, Te 17%"}, {"frequency_cm-1": 199, "symmetry": "E (⊥ c)", "relative_intensity": 2, "raman_active": true, "kinetic_energy": "O 99%"}, {"frequency_cm-1": 273, "symmetry": "A (∥ c)", "relative_intensity": 0, "raman_active": true, "kinetic_energy": "O 88%"}, {"frequency_cm-1": 285, "symmetry": "A (∥ c)", "relative_intensity": 0, "raman_active": true, "kinetic_energy": "O 99%"}, {"frequency_cm-1": 309, "symmetry": "E (⊥ c)", "relative_intensity": 70, "raman_active": true, "kinetic_energy": "O 83%"}, {"frequency_cm-1": 345, "symmetry": "E (⊥ c)", "relative_intensity": 17, "raman_active": true, "kinetic_energy": "Ti 51%, Te 26%, O 23%"}, {"frequency_cm-1": 413, "symmetry": "E (⊥ c)", "relative_intensity": 75, "raman_active": true, "kinetic_energy": "O 84%", "motion": "stretches Ti–O"}, {"frequency_cm-1": 483, "symmetry": "E (⊥ c)", "relative_intensity": 100, "raman_active": true, "kinetic_energy": "O 89%", "motion": "stretches Ti–O"}, {"frequency_cm-1": 530, "symmetry": "A (∥ c)", "relative_intensity": 28, "raman_active": true, "kinetic_energy": "O 80%, Ti 16%", "motion": "stretches Ti–O"}, {"frequency_cm-1": 535, "symmetry": "E (⊥ c)", "relative_intensity": 23, "raman_active": true, "kinetic_energy": "O 94%", "motion": "stretches Te–O"}, {"frequency_cm-1": 582, "symmetry": "A (∥ c)", "relative_intensity": 31, "raman_active": true, "kinetic_energy": "O 81%", "motion": "stretches Te–O"}, {"frequency_cm-1": 643, "symmetry": "A (∥ c)", "relative_intensity": 0, "raman_active": true, "kinetic_energy": "O 99%"}, {"frequency_cm-1": 651, "symmetry": "E (⊥ c)", "relative_intensity": 10, "raman_active": true, "kinetic_energy": "O 93%", "motion": "stretches Te–O"}, {"frequency_cm-1": 669, "symmetry": "A (∥ c)", "relative_intensity": 2, "raman_active": true, "kinetic_energy": "O 99%", "motion": "stretches Te–O"}]}, "ground_state": {"method": "r²SCAN", "program": "dft", "energy_above_hull_meV_per_atom": 0, "magnetic_order": "none"}, "notes_on_the_results": {"notes": ["The Born charges, as means over directions and each element's atoms, are 1.42 for Ag, 5.00 for Ti, 5.02 for Te and −2.14 for O. A line's dipole needn't follow from the mean Born charges, since their principal values run from 3.56 to 5.72 for Ti, from 3.34 to 5.86 for Te and from −3.59 to −1.18 for O.", "The stiffness against its softest strain is too small, or too uncertain, to tell whether the structure is mechanically stable."]}, "run_times": {"this_property": ["r²SCAN DFPT Γ-point phonons, permittivity and Born charges with their ground state (10 atoms, 196 k-points, further k-points of its own for the field's response): 61 s on 16 vCPUs (AMD EPYC)."]}}